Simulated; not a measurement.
{"formula": "Fe3Co", "space_group": "Cmmm", "property": "orbital make-up of the electronic states", "method": {"name": "r²SCAN, with Löwdin's projections of the states", "program": "our DFT code", "known_error": "In our tests on 61 crystals, our DFT code and VASP agreed within 0.05 eV on a centre and 1 point on a share nine times in ten, but another choice of orbitals often changes a share by 10 to 60% of itself, and typically moves a centre by 0.1 eV, or by 0.3 for an early metal's d and 0.7 for a metal's p."}, "notes": ["Our DFT code projects the states on free atoms' orbitals, made orthogonal by Löwdin's method, and our own script averages over energy, so counts and shares are approximate.", "A shell's centre is the mean energy of the middle 80% of its filled states, over all its element's atoms, and its marks are the means around their 10% and 90% points. Its count includes its share of the bonds, so a formally empty shell has one too.", "Energies are from the Fermi level, and states are counted down to −12 eV. A shell may have gaps between its marks, so its centre is a mean and needn't be a level. Weight in a distant band can pull a mark far out, and the centre too.", "Densities of states are of both spins, and are converged to about 5%, except beside narrow peaks and in dips. Those at the Fermi level are averaged over about 0.1 eV, so beside a steep edge they take in its tail.", "The rest of the states lies in shells that aren't named, such as most elements' outer s, or in no orbital, as between the atoms. Most metals' empty p shells aren't projected on, so their neighbours' counts and shares take in part of that weight.", "The remaining notes are on the crystal's structure and ground state.", "r²SCAN puts the magnetic metals Cr, Fe and Co too low in energy beside many of their compounds, so one that has been made can seem unstable, most of all where that element is among its competing phases.", "r²SCAN can give a metal moments that are too large, or that the real one lacks, and can choose the wrong order."], "caution": "The crystal's structure or ground state is in some doubt; see the notes after the results.", "structure": {"cell": {"a": 2.847, "b": 4.025, "c": 8.027}, "sites": [["Fe", "2a", 0, 0, 0], ["Fe", "4l", 0, 0.5, 0.2531], ["Co", "2d", 0, 0, 0.5]], "relaxed_in": "r²SCAN", "starting_structure": "a calculated one from the Alexandria database"}, "values": {"filled_shells": {"Fe 3d": {"electrons_per_atom": 6.8, "centre_eV": -2.47, "lower_mark_eV": -4.6, "upper_mark_eV": -0.8}, "Co 3d": {"electrons_per_atom": 7.7, "centre_eV": -2.99, "lower_mark_eV": -5.0, "upper_mark_eV": -1.4}}, "states_at_the_fermi_level_per_eV_per_atom": 0.42, "mean_states_per_eV_per_atom_in_ranges_from_the_fermi_level": {"−1.5 to 0 eV": 1.16, "−0.3 to 0 eV": 0.49, "0 to 0.3 eV": 0.4, "0 to 1.5 eV": 0.65}, "shares_at_the_fermi_level_percent": {"Fe 3d": 70, "Co 3d": 13, "the rest": 18}, "states_at_the_fermi_level_per_eV_per_atom_of_its_element": {"Fe 3d": 0.39, "Co 3d": 0.21}}, "ground_state": {"method": "r²SCAN", "program": "our DFT code", "energy_above_hull_meV_per_atom": 51, "magnetic_order": "ferromagnetic"}, "notes_on_the_results": {"notes": ["Within 1.5 eV of the Fermi level the density of states, per eV and atom and averaged over about 0.1 eV, is highest (1.78) at −1.15 eV. Within 1.5 eV of the Fermi level it is lowest (0.38) at +0.10 eV.", "The remaining notes are on the crystal's structure and ground state.", "Another structure of this formula, one from the Materials Project in space group P4/mmm, lies 45 meV per atom below the crystal."]}, "run_times": {"this_property": ["Our DFT code, r²SCAN single point with density of states (4 atoms, 1,125 k-points, 6,272-point k-mesh for the density of states, spin-polarised): 27 s on 16 vCPUs (AMD EPYC)."]}}